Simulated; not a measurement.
{"formula": "ZnIn2Te4", "space_group": "I-4", "property": "relaxed structure and formation energy", "method": {"name": "r²SCAN+rVV10", "program": "dft", "known_error": "On compounds with a large volume per atom in our tests, it missed measured formation enthalpies by 0.06 eV per atom and volumes by 1.7% on average. Its competing phases and elements may have used any of our builds. Put on one zero, their energies agreed within 0.13 meV per atom in nine of ten, but about one magnetic run in fifty ended in another state."}, "notes": ["A learned potential took the relaxation's first steps, and DFT finished it. No distortion of lower symmetry was looked for, except any that an order of spins or orbitals brings, so the crystal may be unstable against one.", "The values with spin–orbit coupling rest on a further run, with no atom moved. All the others leave it out.", "The hull is built from a list of measured and predicted phases of these elements, in the same method. Most of those were relaxed by a learned potential and then loosely by DFT, which in a few left the potential's cell as it was.", "A label such as In1 counts that element's sites, in the structure's order.", "The formation energy is relative to hcp Zn, fcc In and trigonal Te.", "Our list of phases has no other structure of this formula, so none was compared.", "The gap in r²SCAN+rVV10 is typically 20 to 30% too narrow, by our tests.", "With spin–orbit coupling a gap in r²SCAN+rVV10 is usually too narrow, so it needn't be nearer the real one than the gap without."], "values": {"formation_energy_eV_per_atom": -0.473, "energy_above_hull_meV_per_atom": 0, "cohesive_energy_eV_per_atom": 2.9, "band_gap_eV": 1.37, "gap_is_direct": true, "least_direct_gap_eV": 1.37, "density_g_per_cm3": 5.72, "volume_Å3_per_atom": 33.41, "magnetic_order": "none", "formation_energy_with_spin_orbit_eV_per_atom": -0.467, "band_gap_with_spin_orbit_eV": 1.1, "least_direct_gap_with_spin_orbit_eV": 1.1, "dimensions_of_bonding": 3, "is_polar": false, "nearest_neighbours_Å": {"Zn–Te": 2.66, "In–Te": 2.81}, "neighbours": {"Zn": "4 Te at 2.66 Å [ZnTe₄ tetrahedron, angles 104 to 112°]", "In1": "4 Te at 2.81 Å [InTe₄ tetrahedron]", "In2": "4 Te at 2.81 Å [InTe₄ tetrahedron, angles 105 to 118°]", "Te": "1 Zn at 2.66 Å and 2 In at 2.81 Å"}, "lowest_mixture_of_other_formulas": [{"formula": "ZnIn6Te10", "space_group": "C2", "share_of_atoms": 0.809, "formation_energy_eV_per_atom": -0.437, "structure_is_by_analogy": true}, {"formula": "ZnTe", "space_group": "F-43m", "share_of_atoms": 0.191, "formation_energy_eV_per_atom": -0.534, "structure_is_from": "the Materials Project"}], "energy_above_that_mixture_meV_per_atom": -17}, "measured": ["The measured band gap is about 1.4 eV, a direct gap, at an unstated temperature, by optical absorption, taken here to be of the form with space group I-4 (Ozaki and Adachi, Physical Review B, 2001).", "A measured gap includes the effects of vibrations and of spin–orbit coupling, which usually narrow it, and an optical one is lower again by the exciton's binding. Where the gap is indirect, a value that isn't said to be direct or indirect may be the lowest direct gap.", "Measured: band gap 1.4 eV (indirect, photoconductivity).", "Measured: density 5.83 g/cm³ (defect chalcopyrite).", "Measured: smallest direct gap 1.87 eV (reflectivity)."], "structure": {"cell": {"a": 6.157, "c": 12.335}, "sites": [["Zn", "2a", 0, 0, 0], ["In", "2b", 0, 0, 0.5], ["In", "2c", 0, 0.5, 0.25], ["Te", "8g", 0.2134, 0.2648, 0.8676]], "relaxed_in": "r²SCAN+rVV10", "before_relaxation": {"source": "a calculated one from the Materials Project", "space_group": "I-4", "cell": {"a": 6.209, "c": 12.495}, "sites": [["Zn", "2a", 0, 0, 0], ["In", "2b", 0, 0, 0.5], ["In", "2c", 0, 0.5, 0.25], ["Te", "8g", 0.2169, 0.2617, 0.8691]]}}, "notes_on_the_results": {"notes": ["Through its 4 Te, Zn shares corners with 8 In. Through its 4 Te, each In shares corners with 4 Zn and 4 In (In–Te–In 102°).", "The relaxed crystal is itself among the listed phases, one from the Materials Project, and the Materials Project or the COD lists a sample in its space group.", "No moments survive from a start with parallel spins.", "The band gap is direct, at Γ."]}, "run_times": {"relaxation_and_ground_state": ["r²SCAN+rVV10 single point, 3 runs (7 atoms): from 5 s (32 k-points) to 29 s (36 k-points, spin-polarised) on 4 vCPUs, summing to 58 s.", "r²SCAN+rVV10 relaxation (7 atoms, 36 k-points, 5 steps): 15 s on 4 vCPUs (Intel Xeon 6975P-C).", "r²SCAN+rVV10 single point with band energies, 2 runs (7 atoms, 36 k-points): 7 s (bands at 18 k-points) and 12 s (bands at 62 k-points) on 4 vCPUs.", "r²SCAN+rVV10+SOC single point with band energies, 2 runs (7 atoms, 32 k-points): 29 s (with a search for the band edges over many further k-points) and 34 s (bands at 8 k-points) on 4 vCPUs (Intel Xeon).", "Together these used 10 vCPU-minutes."]}}